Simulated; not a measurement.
{"material": "amorphous Ti₀.₆Ca₀.₄O₁.₁₆N₀.₂₉ on GaN", "family": "amorphous insulators on GaN and silicon carbide", "design": {"channel": "GaN", "host": "Ti", "guest": "Ca", "share": 0.4, "nitrogen": 0.2}, "what": "one cell of amorphous Ti₀.₆Ca₀.₄O₁.₁₆N₀.₂₉", "formula": "Ca18Ti27N14O51", "method": "Quenched from the melt with the learned potential PET-MAD, which also gave the vibrations, and relaxed with its cell in r²SCAN (our DFT code). The gap with vibrations is from one snapshot, so its difference from the gap at rest is noisy. A gap is at Γ. It passes over one filled level for every 20 anions, and up to as many empty ones that are spread over fewer than ten atoms. The optical permittivity is from r²SCAN in VASP.", "check_against_measurements": {"summary": "Barriers for holes were compared with 18 photoemission values from three groups, mostly of simple oxides on GaN. A change of insulator within one group's values was 0.63 eV off, against 1.03 eV for predicting no change, but among the metal oxides alone it was hardly better than predicting no change. Barriers for electrons failed the same check (1.6 eV off, no better than no change), and oxynitrides, the interface's own dipole and the other properties are unchecked.", "properties": {"barrier for holes": {"bar": "missed, with an error in a change of 0.63 eV, where 0.5 was allowed and predicting no change gives 1.03", "least_change_taken_as_resolved": "0.65 eV"}}, "failed": {"barrier for electrons": "an error in a change of 1.63 eV, against a bar of 0.50 and 1.60 for predicting no change"}}, "known_limit": "Against 12 measured cases on GaN and SiC, ten of this method's conduction edges were within about 0.8 eV, as often high as low. MgO's was about 3 eV too low, and that of an oxide of Al and Ti 1.5 eV too high. So a change in the barrier for electrons between insulators was no better than predicting none.", "caveats": ["By our own rule, a cell is partly crystallised if its cations' strongest Bragg peak is over half a perfect crystal's. Glassy ones have 0.15 to 0.4 of it, and some lie between.", "The hybrid's gaps of these glasses can miss those of real films by about 2 eV either way. Silica's is 9.9 eV against a measured 8.9 (Afanas'ev and Stesmans, 2000), and MgO's barriers on GaN are 2.3 eV for holes and 0.1 for electrons, against a measured 1.2 and 2.8 (Supardan and colleagues, 2019)."], "quench_ps": 13.8, "partly_crystallised": false, "density_g_cm3": 3.282, "optical_permittivity_zz": 4.446, "gap_ev": {"r2scan": 2.819, "hse06": 3.843, "dielectric_dependent_pbe0": 4.385, "dielectric_dependent_pbe0_with_vibrations": 4.22}, "cations": {"Ca": {"anions_around": 6.0, "median_bond_angstrom": 2.407}, "Ti": {"anions_around": 4.852, "median_bond_angstrom": 1.922}}, "largest_force_left_ev_angstrom": 0.044, "structure_from_learned_potential": {"lattice_angstrom": [[11.536, 0.0, 0.0], [0.0, 11.536, 0.0], [0.0, 0.0, 11.536]], "sites_fractional": [["Ca", 0.6667, 0.8299, 0.2586], ["O", 0.8127, 0.5816, 0.2139], ["O", 0.3056, 0.9501, 0.7948], ["Ca", 0.2223, 0.7684, 0.773], ["O", 0.6886, 0.2715, 0.8357], ["N", 0.4338, 0.1206, 0.0718], ["O", 0.4052, 0.4581, 0.3122], ["Ti", 0.3953, 0.6924, 0.5472], ["O", 0.9719, 0.2925, 0.5293], ["O", 0.0847, 0.8927, 0.8717], ["O", 0.3285, 0.3633, 0.9487], ["O", 0.5353, 0.6152, 0.567], ["O", 0.4077, 0.7446, 0.6939], ["N", 0.0248, 0.6628, 0.7939], ["Ti", 0.0168, 0.5296, 0.6992], ["Ca", 0.1081, 0.5236, 0.9501], ["Ti", 0.2576, 0.4681, 0.246], ["O", 0.9034, 0.4718, 0.3787], ["Ca", 0.5496, 0.205, 0.6677], ["Ti", 0.1546, 0.6451, 0.4486], ["O", 0.0469, 0.238, 0.3141], ["Ca", 0.8214, 0.9617, 0.6293], ["Ti", 0.2955, 0.0684, 0.6957], ["O", 0.0018, 0.9813, 0.4243], ["Ti", 0.3976, 0.769, 0.2746], ["O", 0.2239, 0.0642, 0.317], ["O", 0.5006, 0.549, 0.0091], ["O", 0.4666, 0.9363, 0.9515], ["O", 0.2079, 0.9927, 0.5634], ["Ti", 0.5454, 0.611, 0.7325], ["Ti", 0.054, 0.405, 0.4397], ["O", 0.2781, 0.6365, 0.9053], ["O", 0.4362, 0.5027, 0.782], ["O", 0.1318, 0.4427, 0.7606], ["Ca", 0.5104, 0.9125, 0.7561], ["Ca", 0.2577, 0.973, 0.1507], ["N", 0.4384, 0.204, 0.3508], ["Ti", 0.1856, 0.6974, 0.1616], ["O", 0.3008, 0.5695, 0.5228], ["N", 0.253, 0.6694, 0.3039], ["N", 0.2593, 0.2989, 0.1865], ["Ti", 0.8858, 0.6464, 0.3553], ["Ca", 0.5235, 0.2718, 0.9491], ["O", 0.1163, 0.4951, 0.3138], ["O", 0.8357, 0.2416, 0.277], ["Ca", 0.0151, 0.2773, 0.7785], ["Ti", 0.4227, 0.2356, 0.1889], ["Ti", 0.2148, 0.2644, 0.0174], ["Ti", 0.8331, 0.2278, 0.5645], ["O", 0.8137, 0.3853, 0.093], ["Ca", 0.69, 0.4967, 0.5219], ["N", 0.0264, 0.7486, 0.4023], ["O", 0.6964, 0.2959, 0.548], ["Ti", 0.3725, 0.5158, 0.9323], ["Ti", 0.7269, 0.7678, 0.9201], ["Ca", 0.4789, 0.749, 0.0138], ["O", 0.8014, 0.8281, 0.7794], ["Ti", 0.9953, 0.8715, 0.2907], ["O", 0.4247, 0.8016, 0.4354], ["N", 0.199, 0.0927, 0.9929], ["O", 0.6482, 0.025, 0.2132], ["O", 0.7699, 0.6763, 0.4418], ["O", 0.6702, 0.0418, 0.7423], ["N", 0.8682, 0.7922, 0.2305], ["O", 0.6781, 0.0933, 0.9852], ["O", 0.9003, 0.4344, 0.7397], ["N", 0.2276, 0.3277, 0.4457], ["O", 0.1383, 0.1244, 0.7553], ["N", 0.6628, 0.8525, 0.0417], ["O", 0.6741, 0.4119, 0.3218], ["O", 0.8608, 0.1534, 0.6984], ["O", 0.2001, 0.7621, 0.5555], ["Ti", 0.2039, 0.216, 0.3232], ["N", 0.0661, 0.5305, 0.5378], ["Ti", 0.3578, 0.0598, 0.9289], ["Ti", 0.7594, 0.1308, 0.8428], ["Ti", 0.8108, 0.4117, 0.2493], ["O", 0.5252, 0.6994, 0.2211], ["O", 0.6736, 0.5325, 0.7284], ["Ti", 0.0929, 0.8906, 0.5335], ["Ti", 0.0786, 0.0517, 0.8858], ["O", 0.8933, 0.8046, 0.9782], ["O", 0.0313, 0.637, 0.0968], ["O", 0.4324, 0.0499, 0.6096], ["O", 0.7705, 0.6265, 0.986], ["O", 0.5861, 0.7328, 0.8376], ["O", 0.2481, 0.5388, 0.1064], ["O", 0.11, 0.8468, 0.1868], ["Ca", 0.2947, 0.4252, 0.6573], ["Ca", 0.5614, 0.5073, 0.1918], ["O", 0.4259, 0.9194, 0.2458], ["N", 0.3919, 0.1607, 0.8111], ["Ti", 0.8829, 0.6842, 0.0988], ["N", 0.0783, 0.3212, 0.9808], ["Ca", 0.9364, 0.2333, 0.0876], ["O", 0.9982, 0.8785, 0.656], ["Ca", 0.6536, 0.2017, 0.3376], ["Ca", 0.3761, 0.0056, 0.427], ["Ti", 0.9602, 0.8035, 0.8181], ["Ca", 0.7693, 0.4533, 0.8842], ["N", 0.9203, 0.1029, 0.9189], ["O", 0.8116, 0.104, 0.4623], ["O", 0.5397, 0.3199, 0.1383], ["O", 0.9409, 0.037, 0.2173], ["Ca", 0.8338, 0.9707, 0.0667], ["Ti", 0.3921, 0.3404, 0.4293], ["O", 0.4524, 0.3461, 0.5706], ["Ti", 0.5736, 0.0103, 0.0722], ["Ti", 0.9339, 0.1262, 0.3436], ["O", 0.3122, 0.7767, 0.1156]]}, "structure_after_r2scan": {"lattice_angstrom": [[11.644, 0.108, -0.051], [0.108, 11.418, -0.108], [-0.051, -0.108, 11.518]], "sites_fractional": [["Ca", 0.668, 0.8234, 0.2604], ["O", 0.8195, 0.5888, 0.208], ["O", 0.3061, 0.9469, 0.7968], ["Ca", 0.2236, 0.7665, 0.7738], ["O", 0.6854, 0.2707, 0.8376], ["N", 0.4341, 0.1125, 0.0771], ["O", 0.4032, 0.4515, 0.3144], ["Ti", 0.3946, 0.692, 0.5446], ["O", 0.963, 0.2759, 0.4984], ["O", 0.0882, 0.8894, 0.8771], ["O", 0.3277, 0.3637, 0.946], ["O", 0.5358, 0.6139, 0.5596], ["O", 0.4081, 0.7424, 0.6928], ["N", 0.023, 0.6612, 0.7958], ["Ti", 0.0143, 0.525, 0.7011], ["Ca", 0.1182, 0.5255, 0.9522], ["Ti", 0.2558, 0.4675, 0.2516], ["O", 0.9007, 0.4832, 0.3802], ["Ca", 0.548, 0.2057, 0.6694], ["Ti", 0.1529, 0.6456, 0.4506], ["O", 0.0439, 0.2467, 0.2932], ["Ca", 0.8215, 0.9625, 0.626], ["Ti", 0.2955, 0.0669, 0.7001], ["O", 0.0012, 0.9886, 0.4327], ["Ti", 0.3998, 0.7686, 0.2753], ["O", 0.2243, 0.0645, 0.3175], ["O", 0.5092, 0.5361, 1.0], ["O", 0.4665, 0.9279, 0.9537], ["O", 0.2082, 0.9957, 0.5668], ["Ti", 0.5473, 0.6089, 0.7241], ["Ti", 0.0481, 0.4075, 0.434], ["O", 0.2862, 0.6307, 0.9029], ["O", 0.4399, 0.4971, 0.7666], ["O", 0.1272, 0.437, 0.7653], ["Ca", 0.5126, 0.9119, 0.7577], ["Ca", 0.2618, 0.9709, 0.1523], ["N", 0.4421, 0.1982, 0.3539], ["Ti", 0.1866, 0.6991, 0.1688], ["O", 0.3006, 0.5689, 0.5199], ["N", 0.2538, 0.6735, 0.3112], ["N", 0.2621, 0.2981, 0.1841], ["Ti", 0.8846, 0.6607, 0.3503], ["Ca", 0.5302, 0.2603, 0.9575], ["O", 0.1149, 0.5024, 0.3196], ["O", 0.8323, 0.2482, 0.2795], ["Ca", 0.0122, 0.274, 0.7885], ["Ti", 0.4225, 0.2303, 0.1936], ["Ti", 0.2166, 0.265, 0.0156], ["Ti", 0.8271, 0.2335, 0.5659], ["O", 0.8126, 0.3847, 0.092], ["Ca", 0.698, 0.5075, 0.5123], ["N", 0.0244, 0.7517, 0.4054], ["O", 0.692, 0.3049, 0.547], ["Ti", 0.3832, 0.5078, 0.9159], ["Ti", 0.7294, 0.7666, 0.9169], ["Ca", 0.481, 0.7403, 0.013], ["O", 0.8027, 0.8287, 0.7781], ["Ti", 0.9969, 0.8823, 0.2935], ["O", 0.4236, 0.8037, 0.4374], ["N", 0.1996, 0.0924, 0.9974], ["O", 0.6535, 0.0218, 0.2112], ["O", 0.7634, 0.6966, 0.4291], ["O", 0.6715, 0.0415, 0.739], ["N", 0.8724, 0.8002, 0.2289], ["O", 0.6733, 0.0896, 0.9824], ["O", 0.8981, 0.4271, 0.7301], ["N", 0.2224, 0.325, 0.4402], ["O", 0.1382, 0.1233, 0.762], ["N", 0.6633, 0.8462, 0.0426], ["O", 0.675, 0.4248, 0.3184], ["O", 0.8585, 0.1575, 0.6991], ["O", 0.1966, 0.7624, 0.5594], ["Ti", 0.1964, 0.2169, 0.3149], ["N", 0.0717, 0.5232, 0.5435], ["Ti", 0.3578, 0.0533, 0.9329], ["Ti", 0.7593, 0.1291, 0.8431], ["Ti", 0.8094, 0.421, 0.2457], ["O", 0.5251, 0.6946, 0.2199], ["O", 0.6772, 0.5321, 0.7183], ["Ti", 0.092, 0.8956, 0.5386], ["Ti", 0.0794, 0.05, 0.8906], ["O", 0.8935, 0.8109, 0.978], ["O", 0.0365, 0.642, 0.0949], ["O", 0.4308, 0.0485, 0.6143], ["O", 0.782, 0.6257, 0.9776], ["O", 0.589, 0.7296, 0.8341], ["O", 0.2452, 0.5389, 0.1152], ["O", 0.1129, 0.8542, 0.1942], ["Ca", 0.2793, 0.4283, 0.6488], ["Ca", 0.5501, 0.5003, 0.1906], ["O", 0.4302, 0.9183, 0.2476], ["N", 0.3932, 0.1552, 0.82], ["Ti", 0.8891, 0.6896, 0.0946], ["N", 0.0805, 0.3243, 0.9856], ["Ca", 0.944, 0.2354, 0.0951], ["O", 0.9988, 0.884, 0.6617], ["Ca", 0.6536, 0.2045, 0.3319], ["Ca", 0.3749, 0.0071, 0.4306], ["Ti", 0.9607, 0.8066, 0.8194], ["Ca", 0.765, 0.4531, 0.8781], ["N", 0.9198, 0.1021, 0.9214], ["O", 0.8031, 0.1083, 0.4627], ["O", 0.5432, 0.3087, 0.1467], ["O", 0.9403, 0.042, 0.2266], ["Ca", 0.8305, 0.9745, 0.0761], ["Ti", 0.3878, 0.3338, 0.4319], ["O", 0.4351, 0.3343, 0.5775], ["Ti", 0.5762, 0.0033, 0.0719], ["Ti", 0.931, 0.1412, 0.3524], ["O", 0.313, 0.7728, 0.119]]}, "run_times": ["r²SCAN and HSE06 on the channel's crystal in our DFT code (4 atoms): 11 s on 16 vCPUs (Intel Xeon).", "melt, quench and vibrations of the glass with PET-MAD, 6 runs (110 atoms): 2,108 to 2,234 s each on 4 vCPUs (AMD EPYC).", "r²SCAN relaxation of the glass in our DFT code, 6 runs (110 atoms): 172 to 1,082 s each on 16 vCPUs (AMD EPYC, Intel Xeon).", "levels of the glass in our DFT code, once with HSE06 and twice with dielectric-dependent PBE0, 6 runs (110 atoms): 370 to 773 s each on 16 vCPUs (AMD EPYC, Intel Xeon).", "melt and quench of the insulator on the channel with PET-MAD, 10 runs (291 atoms): 683 to 1,849 s each on 16 vCPUs (AMD EPYC, Intel Xeon).", "r²SCAN relaxation of the stack in our DFT code, 10 runs (381 atoms): 472 to 1,217 s each on 16 vCPUs (AMD EPYC, Intel Xeon)."]}